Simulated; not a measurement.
{"material": "LiCu2Ge", "structure_type": "space group Fm-3m", "space_group": "Fm-3m (225)", "method": "Plane-wave PAW DFT, on a perfect, fully ordered crystal. r²SCAN, PBEsol and RPBE each relaxed it at 0 K within its space group, and searched its primitive cell for a lower electronic or magnetic state. Each keeps its own lattice. The main method is r²SCAN, whose lattice and moments any further method takes, with no such search. Spin–orbit coupling is left out unless it's named. Each film or square line is a flawless single crystal at 295 K, with the bulk's bands, and with walls that are assumed to scatter every electron diffusely. Grain boundaries, liners, surface states and confinement are left out, so the narrowest widths only show that model's limit. It's solved in the relaxation-time approximation, in which each state takes the transport time of the nearest patch of the Fermi surface in the bulk's full Boltzmann solution for scattering by phonons. A mean is over 192 evenly spread orientations, as for long grains in series.", "lab_check": "This model passed its lab check on elemental metals' films. With diffuse faces the main method differed from 16 measured rises in resistivity of thin single-crystal films, of 6 elemental metals and nearly all from one laboratory, by 39% on average (12 too low), where our limit for passing is 50%, and gave about half of the one magnet's. It differed from 12 less certain values by a factor of 1.5 on average. An earlier study of this model missed a stricter limit on more films. Lines are unchecked. No compound has a firm check.", "conventional_cell_by_method": {"r²SCAN": {"a_A": 5.8325}, "PBEsol": {"a_A": 5.8055}, "RPBE": {"a_A": 5.9798}}, "primitive_cell_in_r²SCAN": {"vectors_A": [[0.0, 2.9163, 2.9163], [2.9163, 0.0, 2.9163], [2.9163, 2.9163, 0.0]], "fractional_sites": [["Li", 0.0, 0.0, 0.0], ["Cu", 0.25, 0.25, 0.25], ["Cu", 0.75, 0.75, 0.75], ["Ge", 0.5, 0.5, 0.5]]}, "largest_difference_from_a_fuller_solution_on_the_Cartesian_axes_at_5_to_20_nm_percent": {"r²SCAN": 0.8, "PBEsol": 0.9, "RPBE": 0.7}, "widths_nm": [2, 3, 4, 5, 7, 10, 15, 20, 30, 50], "mean_resistivity_uohm_cm": {"r²SCAN": {"bulk": 7.06, "film": [26.5, 20.8, 17.8, 15.8, 13.5, 11.6, 10.1, 9.34, 8.54, 7.91], "line": [51.7, 37.1, 29.8, 25.3, 20.1, 16.2, 13.1, 11.5, 9.97, 8.75]}, "PBEsol": {"bulk": 6.64, "film": [25.7, 20.1, 17.1, 15.2, 12.9, 11.1, 9.65, 8.88, 8.1, 7.48], "line": [50.6, 36.3, 29.0, 24.6, 19.5, 15.6, 12.6, 11.0, 9.51, 8.3]}, "RPBE": {"bulk": 8.41, "film": [29.2, 23.0, 19.7, 17.7, 15.2, 13.2, 11.6, 10.7, 9.92, 9.28], "line": [55.5, 40.1, 32.3, 27.5, 22.1, 17.9, 14.7, 13.0, 11.4, 10.1]}}, "least_and_most_of_the_orientations_tried_in_r²SCAN_uohm_cm": {"film": {"5 nm": [13.0, 17.4], "10 nm": [10.2, 12.7], "20 nm": [8.58, 9.92]}, "line": {"5 nm": [20.5, 27.4], "10 nm": [14.0, 17.4], "20 nm": [10.5, 12.2]}}, "by_top_face_in_r²SCAN_uohm_cm": {"(001), with the current along [110]": {"film": {"5 nm": 17.3, "10 nm": 12.7, "20 nm": 9.92}, "line": {"5 nm": 26.3, "10 nm": 16.6, "20 nm": 11.6}}, "(001), with the current at right angles to [110]": {"film": {"5 nm": 17.3, "10 nm": 12.7, "20 nm": 9.92}, "line": {"5 nm": 26.3, "10 nm": 16.6, "20 nm": 11.6}}, "(110), with the current along [1-10]": {"film": {"5 nm": 13.0, "10 nm": 10.2, "20 nm": 8.58}, "line": {"5 nm": 26.3, "10 nm": 16.6, "20 nm": 11.6}}, "(110), with the current at right angles to [1-10]": {"film": {"5 nm": 15.2, "10 nm": 11.5, "20 nm": 9.4}, "line": {"5 nm": 27.4, "10 nm": 17.4, "20 nm": 12.2}}, "(111), with the current along [10-1]": {"film": {"5 nm": 16.5, "10 nm": 11.8, "20 nm": 9.33}, "line": {"5 nm": 26.6, "10 nm": 16.7, "20 nm": 11.7}}, "(111), with the current at right angles to [10-1]": {"film": {"5 nm": 16.5, "10 nm": 11.8, "20 nm": 9.33}, "line": {"5 nm": 25.0, "10 nm": 15.9, "20 nm": 11.4}}}, "mean_resistivity_of_a_10_nm_line": {"range_across_methods_as_percent_of_their_mean": 14.0, "over_copper's_in_the_same_functional": {"r²SCAN": 1.99, "PBEsol": 1.95, "RPBE": 2.07}}, "mean_resistivity_of_a_5_nm_line": {"range_across_methods_as_percent_of_their_mean": 11.0, "over_copper's_in_the_same_functional": {"r²SCAN": 1.74, "PBEsol": 1.71, "RPBE": 1.79}}, "run_times": ["r²SCAN relaxation of the crystal, with a search for lower electronic states, in the DFT code (4 atoms): 18 s on 32 vCPUs (AMD EPYC).", "PBEsol relaxation of the crystal, with a search for lower electronic states, in the DFT code (4 atoms): 20 s on 32 vCPUs (Intel Xeon).", "RPBE relaxation of the crystal, with a search for lower electronic states, in the DFT code (4 atoms): 15 s on 32 vCPUs (AMD EPYC).", "r²SCAN phonons and phonon-limited resistivity, in the DFT code (4 atoms): 136 s on 32 vCPUs (AMD EPYC).", "PBEsol phonons and phonon-limited resistivity, in the DFT code (4 atoms): 176 s on 32 vCPUs (Intel Xeon).", "RPBE phonons and phonon-limited resistivity, in the DFT code (4 atoms): 288 s on 32 vCPUs (AMD EPYC 9755)."]}